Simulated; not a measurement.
{"formula": "TiCrSb", "space_group": "Pnma", "property": "electric field gradients and quadrupole couplings", "method": {"name": "r²SCAN", "program": "dft", "known_error": "In our tests on 74 crystals, none a known magnet or with a U, 83 quadrupole couplings lay typically 10% from the measured ones, but small ones can be far off, and in four salts with nearly degenerate d orbitals Fe's Mössbauer splittings were mostly 1.6 to 3 times too large."}, "notes": ["The gradients are for atoms at rest. Vzz is the tensor's principal value of largest size. A coupling is the size of eQVzz/h, for the isotope's tabulated quadrupole moment Q (Stone, IAEA, INDC(NDS)-0833, 2021).", "Spin–orbit coupling is left out, which can move the gradients at and beside Sb. In our tests it moved some heavy elements' by next to nothing, and Bi's in Bi₂Se₃ by over half.", "The gradients are those of the magnetic state, whose order, uneven filling of the orbitals or slight distortion can give a site a gradient or an asymmetry that the structure's symmetry forbids. Where it makes a site's atoms differ, the largest is given. An NQR line leaves out the hyperfine field of that order, which would split it.", "The remaining notes are on the crystal's structure and ground state.", "r²SCAN puts the magnetic metals Cr, Fe and Co too low in energy beside many of their compounds, so one that has been made can seem unstable, most of all where that element is among its competing phases.", "r²SCAN can give a metal moments that are too large, or that the real one lacks, and can choose the wrong order.", "r²SCAN's large moments on Cr made several metals' volumes over 5% too large in our tests."], "caution": "Some of these results are doubtful; see the notes after them.", "values": {"sites": {"Ti": {"Vzz_1e21_V_per_m2": -2.37, "asymmetry": 0.58, "isotope": "49Ti", "quadrupole_coupling_size_MHz": 14.2, "highest_NQR_line_MHz": 2.93}, "Cr": {"Vzz_1e21_V_per_m2": 2.0, "asymmetry": 0.34, "isotope": "53Cr", "quadrupole_coupling_size_MHz": 7.26, "highest_NQR_line_MHz": 3.7}, "Sb": {"Vzz_1e21_V_per_m2": -3.21, "asymmetry": 0.4, "Vzz_axis": "along b", "isotope": "121Sb", "quadrupole_coupling_size_MHz": 42.2, "highest_NQR_line_MHz": 12.3}}}, "structure": {"cell": {"a": 6.694, "b": 4.008, "c": 8.18}, "sites": [["Ti", "4c", 0.0457, 0.25, 0.1861], ["Cr", "4c", 0.133, 0.25, 0.5591], ["Sb", "4c", 0.2404, 0.25, 0.8717]], "relaxed_in": "r²SCAN", "starting_structure": "a guess, made by putting other elements into a known structure and scaling its cell"}, "ground_state": {"method": "r²SCAN", "program": "dft", "energy_above_hull_meV_per_atom": 115, "magnetic_order": "antiferromagnetic"}, "notes_on_the_results": {"notes": ["By Löwdin's projections, Sb's p orbital along the axis of Vzz holds 1.32 electrons, and the two across it 1.31 each on average. These counts move charge from anions to cations, so they compare only between sites with like neighbours, and to about 0.03 electron. In our tests an imbalance of under 0.2 electron followed the gradient poorly.", "At Ti and Cr, a coarser mesh of k-points may change the gradient by up to a quarter, or by 0.04 × 10²¹ V/m² where it is small."]}, "run_times": {"this_property": ["r²SCAN single point with electric field gradients, 2 runs (12 atoms, spin-polarised): 72 s (400 k-points) and 1.9 min (840 k-points) on 16 vCPUs (AMD EPYC).", "r²SCAN single point (12 atoms, 400 k-points, spin-polarised): 83 s on 16 vCPUs (AMD EPYC).", "Together these used 72 vCPU-minutes."]}}